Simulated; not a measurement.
{"formula": "AgZn2AlTe4", "space_group": "I-42m", "property": "point defect", "of": {"defect": "In on Zn's site"}, "method": {"name": "HSE06 supercell at one k-point, with the atoms held where r²SCAN+rVV10 left them after a search in PBEsol, and corrected for its size", "program": "VASP 6.6.1, with our DFT code for the band gap and the permittivities, and pydefect 0.10.1 for the correction", "known_error": "Twenty donors' levels were 0.13 eV from measured ones on average, but the eight deeper than 0.1 eV were 0.3 off and the worst 1.2."}, "notes": ["Charges from +1 to −1 were calculated, in a supercell of 48 atoms whose images lie 11.5 Å apart. There, at one mean-value k-point, away from Γ, VASP relaxed nine defect structures with PBEsol, and then, with r²SCAN+rVV10, the best at each charge that the defect held. A relaxation stops, often at its first step in the second functional, once it is predicted to gain under 4 meV more in the first or 8 meV in the second, and that gain is counted. One that runs out of steps may have up to 50 meV left. The size correction (after Kumagai and Oba) uses a static permittivity of 10.0 to 10.1 by axis.", "Only the nearest neighbours are listed, so longer bonds may be left out.", "The remaining notes are on the crystal's structure and ground state.", "r²SCAN+rVV10 puts Cu's and Ag's filled d levels too high, so such a compound's gap is typically 0.6 to 1.1 eV too narrow, and can close.", "With spin–orbit coupling a gap in r²SCAN+rVV10 is usually too narrow, so it needn't be nearer the real one than the gap without."], "caution": "Some of these results are doubtful; see the notes after them.", "structure": {"cell": {"a": 6.202, "c": 12.129}, "sites": [["Ag", "2a", 0, 0, 0], ["Zn", "4d", 0, 0.5, 0.25], ["Al", "2b", 0, 0, 0.5], ["Te", "8i", 0.2406, 0.2406, 0.3719]], "relaxed_in": "r²SCAN+rVV10", "starting_structure": "a calculated one, made by putting other elements into a structure from the Materials Project or the Crystallography Open Database and relaxing it with the learned potential PET-OMat"}, "values": {"host_band_gap_eV": 2.08, "stable_charges": null, "transition_levels": [{"charges": "+1/-1", "above_valence_band_eV": null, "below_conduction_band_eV": null}]}, "ground_state": {"method": "r²SCAN+rVV10", "program": "our DFT code", "energy_above_hull_meV_per_atom": 5, "magnetic_order": "none"}, "notes_on_the_results": {"notes": ["VASP then ran HSE06 on four of the defect's structures and on the perfect cell, with the atoms held. Those are the states that were stable in r²SCAN or might become so, and the hybrid hasn't tested any other charge. The valence-band top is the perfect cell's highest level, moved by r²SCAN's step from its k-point to the true top, and the gap of 2.1 eV is HSE06's by our DFT code. These values leave out spin–orbit coupling, which narrows the ground state's gap by 0.22 eV.", "As the Fermi level rises through the gap, the defect's charge seems to go from +1 to −1. (+1/−1) isn't settled: at a charge of 0, the study in r²SCAN, with self-interaction taken out, traps its electron, and the hybrid binds it less than that study does, and by under 0.6 eV if at all, on a structure from that study. Whatever that state's energy, the charges +1 and −1 cross 1.72 eV above the valence-band top and 0.36 eV below the conduction-band bottom, so the donor level is at least that deep. The charge of −1 may not be stable at all, since the state at a charge of 0 may lie lower.", "Counting from the valence-band top, the study from r²SCAN+rVV10's energies, in the same gap, has (+1/0) at 1.60 eV; (0/−1) unsettled at 1.69 eV. That study's energy at a charge of 0 isn't plain r²SCAN's, whose self-interaction tends to spread a carrier. The trapped electron's energy is taken from its orbital, as calculated in the same structure without that carrier. Not all of that study's levels are settled.", "At a charge of +1, it has 4 Te at 2.81 Å, where Zn had 4 Te at 2.65 Å. At a charge of −1, it has 5 Te at 2.97 to 3.57 Å, 1 Ag at 2.99 Å, 1 Al at 3.07 Å and 1 Zn at 3.10 Å, where Zn had 4 Te at 2.65 Å (of which 1 Te is now 4.25 Å away), and lies 1.9 Å off the site.", "With self-interaction taken out, the study in r²SCAN traps an electron 0.48 eV from the conduction-band bottom, at a charge of 0. Methods can differ by half an eV or more on such a carrier, even on one structure.", "These further numbers aren't settled. A state at a charge of 0 isn't counted, since a carrier is bound less than in r²SCAN with its self-interaction taken out. If it is counted, then by HSE06's own states, at +1, 0 and −1, the metastable (+1/0) lies 0.28 eV below the conduction-band bottom."]}, "run_times": {"this_property": ["Our DFT code, r²SCAN single point, 2 runs (8 atoms): 8 s (36 k-points) and 14 s (200 k-points) on 4 vCPUs (Intel Xeon 6975P-C).", "Our DFT code, r²SCAN single point with band energies, 3 runs (8 atoms): from 8 s (36 k-points, bands at 13 k-points) to 22 s (36 k-points, bands at 49 k-points) on 4 vCPUs, summing to 38 s.", "Our DFT code, HSE06 single point with band energies (8 atoms, 75 k-points, bands at 2 k-points): 61 s on 16 vCPUs (Intel Xeon).", "Our DFT code, r²SCAN DFPT Γ-point phonons, permittivity and Born charges with their ground state (8 atoms, 75 k-points, 7×7×7 k-mesh for the density and further k-points of its own for the field's response): 3.4 min on 4 vCPUs (Intel Xeon 6975P-C).", "pydefect, finite-size charge corrections, 15 runs: 2 to 5 s each on 4 vCPUs, summing to 45 s.", "Its runs, timed or not, include those on the perfect crystal, and the semilocal search for the defect's structures."]}}